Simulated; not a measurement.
{"formula": "KSrNpCl6", "space_group": "P-31c", "property": "Bader charges", "method": {"name": "r²SCAN+U (U = 1 eV on Np), with Bader's analysis of the density", "program": "our DFT code", "known_error": "In our tests on over 100 crystals, our DFT code's and VASP's mean charges of an element differed by 0.01 e in the median, and by about 0.3 e at most, in perchlorates, where our DFT code's match a calculation with all the electrons."}, "notes": ["A Bader charge is not an oxidation state: in a salt it's usually smaller, and in an alloy it also counts how the atoms share the space.", "Our own script averages the atoms' charges, and gives any maximum of the density on a bond between two like atoms of a non-metal or metalloid to those atoms.", "The values leave out spin–orbit coupling.", "The remaining notes are on the crystal's structure and ground state.", "The ground state's moments on neptunium are the spins alone, without the orbital moments that spin–orbit coupling brings. The real moments on neptunium, and their order, may be quite different, or they may vanish.", "With spin–orbit coupling a gap in r²SCAN+U is usually too narrow, so it needn't be nearer the real one than the gap without.", "r²SCAN+U can choose the wrong magnetic order, or give one to a crystal that really has none."], "caution": "The crystal's structure or ground state is in some doubt; see the notes after the results.", "structure": {"cell": {"a": 7.483, "c": 12.737}, "sites": [["K", "2b", 0, 0, 0], ["Sr", "2c", "1/3", "2/3", 0.25], ["Np", "2d", "2/3", "1/3", 0.25], ["Cl", "12i", 0.0131, 0.365, 0.633]], "relaxed_in": "r²SCAN+U (U = 1 eV on Np)", "starting_structure": "a calculated one from the Alexandria database"}, "values": {"mean_charges_e": {"K": 0.89, "Sr": 1.64, "Np": 2.12, "Cl": -0.77}, "mean_basin_volumes_Å3": {"K": 22.7, "Sr": 19.2, "Np": 21.4, "Cl": 38.5}}, "ground_state": {"method": "r²SCAN+U", "program": "our DFT code", "energy_above_hull_meV_per_atom": 63, "magnetic_order": "ferromagnetic", "kind_of_order_is_decided_in_this_method": false}, "notes_on_the_results": {"notes": ["The basins leave out 5% of the cell, where the density is under 0.001 electrons per bohr³.", "The remaining notes are on the crystal's structure and ground state.", "The magnetic order is undecided, since the lowest states are too close to rank with confidence. The spins lie 7.5 Å or more apart and hardly couple, so they would be paramagnetic at all but the lowest temperatures."]}, "run_times": {"this_property": ["Our DFT code, r²SCAN+U single point with Bader charges (18 atoms, 75 k-points, spin-polarised): 33 s on 16 vCPUs (Intel Xeon)."]}}